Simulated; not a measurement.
{"formula": "La4Bi2O9", "space_group": "P1", "property": "Seebeck coefficient against doping and temperature", "of": {"carriers": "electrons"}, "method": {"name": "Boltzmann equation at a constant relaxation time, on HSE06's bands with spin–orbit coupling, as our own script fitted them to its levels and r²SCAN's", "program": "The DFT code and BoltzTraP2 26.3.1", "known_error": "In our only tests with gaps over 1 eV in r²SCAN, on three oxides and TiCoSb, whose gaps reach 2.2 eV, it fell short of all 14 measured coefficients, typically by a third. Our checks add no k-points between the lines that a note describes, so a value can occasionally be off by several times what they show, above all where many bands cross near an edge, as in a supercell."}, "notes": ["Each mass is that of one parabolic band with as many electrons and the same conductivity or Seebeck coefficient.", "The values without an axis are for grains of all orientations side by side. In so low a symmetry the axes are the conductivity's principal ones, which are found anew at each doping and temperature.", "While one sign of carrier conducts, the coefficient depends on how the relaxation time changes with energy, and not on its length. The second set of values has scattering in proportion to the density of states, which in doped crystals missed measurements by more, nearly always falling short, and sometimes had the wrong sign.", "The highest power factor is sought among the dopings of 10¹⁷ to 10²¹ per cm³ that give the coefficient the carriers' own sign, and leave the Fermi level within 0.5 eV of the gap.", "Doping only moves the Fermi level in the static crystal's bands, which is crude at 10²¹ per cm³. Phonon drag and polarons are left out, and whether the crystal can be so doped or so heated isn't calculated.", "The remaining notes are on the crystal's structure and ground state.", "With spin–orbit coupling a gap in r²SCAN is usually too narrow, so it needn't be nearer the real one than the gap without."], "caution": "The crystal's structure or ground state is in some doubt; see the notes after the results.", "values": {"net_doping_per_cm3": [1e+18, 1e+19, 1e+20, 1e+21], "seebeck_coefficient_microvolt_per_K": {"300 K": [-546, -350, -170, -46], "600 K": [-644, -446, -253, -88], "900 K": [-697, -499, -303, -122]}, "seebeck_coefficient_with_scattering_by_density_of_states_microvolt_per_K": {"300 K": [-479, -283, -108, 6], "600 K": [-575, -377, -185, -27], "900 K": [-632, -434, -238, -65]}, "seebeck_coefficient_by_axis_microvolt_per_K": {"best conducting": {"300 K": [-552, -356, -179, -56], "600 K": [-659, -462, -268, -99], "900 K": [-710, -511, -315, -129]}, "second": {"300 K": [-551, -354, -168, -22], "600 K": [-628, -430, -235, -63], "900 K": [-677, -479, -283, -104]}, "third": {"300 K": [-522, -325, -148, -61], "600 K": [-632, -434, -244, -96], "900 K": [-696, -498, -303, -129]}}, "conductivity_over_relaxation_time_1e18_per_ohm_m_s": {"300 K": [0.018, 0.18, 1.7, 10], "600 K": [0.013, 0.13, 1.3, 8.7], "900 K": [0.01, 0.099, 0.96, 7.2]}, "conductivity_over_relaxation_time_by_axis_1e18_per_ohm_m_s": {"best conducting": {"300 K": [0.024, 0.24, 2.3, 18], "600 K": [0.02, 0.2, 1.9, 15], "900 K": [0.016, 0.16, 1.5, 12]}, "second": {"300 K": [0.02, 0.2, 1.9, 9.4], "600 K": [0.014, 0.14, 1.3, 7.5], "900 K": [0.0097, 0.096, 0.92, 6.1]}, "third": {"300 K": [0.01, 0.098, 0.82, 4.2], "600 K": [0.0064, 0.063, 0.58, 3.8], "900 K": [0.0046, 0.046, 0.44, 3.3]}}, "fermi_level_above_the_conduction_band_bottom_eV": {"300 K": [-0.1, -0.04, 0.04, 0.18], "600 K": [-0.26, -0.15, -0.02, 0.15], "900 K": [-0.46, -0.28, -0.1, 0.12]}, "conductivity_mass_in_electron_masses": {"300 K": [1.6, 1.6, 1.7, 2.7], "600 K": [2.1, 2.1, 2.2, 3.2], "900 K": [2.8, 2.8, 2.9, 3.9]}, "seebeck_mass_in_electron_masses": {"300 K": [1.5, 1.5, 1.6, 1.6], "600 K": [1.6, 1.6, 1.6, 1.5], "900 K": [1.6, 1.6, 1.6, 1.5]}, "highest_power_factor_over_relaxation_time_1e10_W_per_m_K2_s": {"300 K": 4.9, "600 K": 9.8, "900 K": 13}, "doping_at_that_power_factor_per_cm3": {"300 K": 1e+20, "600 K": 3e+20, "900 K": 4e+20}, "seebeck_coefficient_at_that_power_factor_microvolt_per_K": {"300 K": -144, "600 K": -170, "900 K": -182}, "gap_of_these_bands_eV": 3.46}, "structure": {"cell": {"a": 5.815, "b": 5.842, "c": 9.325, "alpha": 108.78, "beta": 93.94, "gamma": 92.45}, "sites": [["La", "1a", 0, 0, 0], ["La", "1a", 0.0092, 0.3597, 0.723], ["La", "1a", 0.0465, 0.6783, 0.3611], ["La", "1a", 0.5638, 0.4941, 0.0176], ["Bi", "1a", 0.4609, 0.8434, 0.7441], ["Bi", "1a", 0.6219, 0.0811, 0.3179], ["O", "1a", 0.1668, 0.598, 0.5796], ["O", "1a", 0.2702, 0.1703, 0.8591], ["O", "1a", 0.2928, 0.7077, 0.9003], ["O", "1a", 0.3832, 0.7468, 0.2599], ["O", "1a", 0.7608, 0.6578, 0.844], ["O", "1a", 0.7666, 0.1747, 0.8648], ["O", "1a", 0.8241, 0.8332, 0.1748], ["O", "1a", 0.837, 0.3302, 0.2028], ["O", "1a", 0.8519, 0.0498, 0.4926]], "relaxed_in": "r²SCAN", "starting_structure": "a calculated one from the Materials Project"}, "ground_state": {"method": "r²SCAN", "program": "dft", "energy_above_hull_meV_per_atom": 96, "magnetic_order": "none"}, "notes_on_the_results": {"notes": ["The bands are r²SCAN's, corrected by a fit to HSE06's own levels at 37 k-points. Near the edges the fit misses a point that is left out of it by about 2 meV, on average.", "The bands have a gap of 3.46 eV, against a gap of 2.77 eV in r²SCAN with spin–orbit coupling. HSE06 places f bands only roughly, so these results would be unreliable if the narrow f bands of La lay near a band edge, which this calculation doesn't tell.", "Within 0.3 eV of their bottom, the conduction bands have minima at a point near k = (0, 0.43, −0.67) (2 valleys, in one spin–orbit branch). Here k is in the reciprocal axes of the conventional cell. Valleys with a barrier of under 15 meV between them count as one. Where the coupling parts the spins, a valley that is named for a point may lie beside it. Where two bands cross, the interpolation can make the crossing look like a valley.", "The sums count the calculated bands' states within 1.2 eV of the band edges, with BoltzTraP2's limit on the Fermi function's argument (fd._FD_XMAX) set to 60. For the second set, our script finds the mean squared velocity at each energy in bins of 0.005 meV, on up to eight randomly shifted k-meshes.", "BoltzTraP2 interpolated the bands from 837 k-points that symmetry leaves distinct, and misses further points near the edges by about 1 meV. The crystal's lattice planes lie up to 8.8 Å apart, so each k-point near a band edge was put on a line of 12 across the zone, at right angles to those planes. As a check, the sums were repeated with lines of half as many, and with a Fourier series that is smoother from one line to the next, each time with other random shifts. That changes the given tables of Seebeck coefficients and conductivities by 4% or less, with a coefficient's size taken as at least 86 μV/K and at most 500.", "The remaining notes are on the crystal's structure and ground state.", "The crystal's relaxation moved far from the starting structure.", "Without spin–orbit coupling, a wide gap in r²SCAN of an oxide of Bi is typically within about 10% of the measured edge of absorption."]}, "run_times": {"this_property": ["r²SCAN+SOC single point with band energies, 5 runs (15 atoms, 36 k-points): from 31 s (bands at 7 k-points) to 90 s (bands at 106 k-points) on 16 vCPUs (AMD EPYC), summing to 5.3 min.", "Gaussian-process model of a hybrid's correction to the bands, 3 runs: 1 to 3 s each on 4 vCPUs (AMD EPYC), summing to 6 s.", "HSE06+SOC single point with band energies, 2 runs (15 atoms, 12 k-points, light settings): 3.0 min (bands at 12 k-points) and 4.0 min (bands at 18 k-points) on 16 vCPUs (AMD EPYC).", "r²SCAN+SOC single point with band energies, 5 runs (15 atoms, 36 k-points): from 2.1 min to 3.1 min (both of those: bands at 110 k-points) on 16 vCPUs (Intel Xeon), summing to 13 min.", "BoltzTraP2, band interpolation and Boltzmann transport, 3 runs (15 atoms, 16 bands): from 28 s (837 irreducible k-points) to 36 s (420 irreducible k-points) on 4 vCPUs (AMD EPYC), summing to 98 s.", "BoltzTraP2, band interpolation and search for valleys (15 atoms, 16 bands, 291 irreducible k-points): 5 s on 4 vCPUs (AMD EPYC).", "Together these used 6.9 vCPU-hours."]}}